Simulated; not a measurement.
{"formula": "Ga27As26N", "space_group": "P1", "property": "surface energy and band edges", "of": {"face": "(0 0 1)", "terminations": ["half a plane of As, with Ga at 0.17 Å, As at 0.56 Å, Ga at 0.70 Å and As at 1.08 Å beneath it as cut", "half a plane of As, with As at 0.52 Å and Ga at 0.64 Å beneath it as cut"]}, "method": {"name": "r²SCAN on a slab", "program": "dft"}, "notes": ["The cut leaves half of one plane on each side, and a face that ends in a whole plane can have very different values.", "The cut breaks 10.0 Ga–As (2.43 to 2.50 Å) bonds per nm², for the two new faces together.", "The slab's two sides differ, so its energy and stress are their means, and any pair of numbers is in the order of the terminations.", "The slab is bare and stoichiometric. A learned potential (PET-OMat) chose its cut."], "caution": "Some of these results are doubtful; see the notes after them.", "structure": {"cell": {"a": 6.882, "b": 13.181, "c": 14.335, "alpha": 67.9, "beta": 85.42, "gamma": 85.01}, "sites": [["Ga", "1a", 0, 0, 0], ["Ga", "1a", 0.0177, 0.1609, 0.4059], ["Ga", "1a", 0.0405, 0.0774, 0.6989], ["Ga", "1a", 0.1148, 0.2237, 0.1156], ["Ga", "1a", 0.1475, 0.2975, 0.8168], ["Ga", "1a", 0.1812, 0.3713, 0.5194], ["Ga", "1a", 0.2198, 0.4449, 0.2231], ["Ga", "1a", 0.2599, 0.5225, 0.9256], ["Ga", "1a", 0.2938, 0.5942, 0.6295], ["Ga", "1a", 0.3386, 0.6636, 0.334], ["Ga", "1a", 0.3704, 0.7435, 0.0373], ["Ga", "1a", 0.4067, 0.8224, 0.7366], ["Ga", "1a", 0.4372, 0.8952, 0.4421], ["Ga", "1a", 0.482, 0.9686, 0.1477], ["Ga", "1a", 0.5194, 0.041, 0.8449], ["Ga", "1a", 0.573, 0.1292, 0.5289], ["Ga", "1a", 0.605, 0.1901, 0.2831], ["Ga", "1a", 0.6293, 0.2587, 0.9705], ["Ga", "1a", 0.6667, 0.3339, 0.6692], ["Ga", "1a", 0.7044, 0.3786, 0.3759], ["Ga", "1a", 0.7416, 0.4822, 0.0754], ["Ga", "1a", 0.7755, 0.5571, 0.7779], ["Ga", "1a", 0.8087, 0.6281, 0.4793], ["Ga", "1a", 0.8485, 0.6998, 0.1887], ["Ga", "1a", 0.8888, 0.7797, 0.8882], ["Ga", "1a", 0.9213, 0.8525, 0.5898], ["Ga", "1a", 0.9612, 0.9253, 0.2972], ["As", "1a", 0.0252, 0.804, 0.0298], ["As", "1a", 0.0615, 0.8817, 0.7291], ["As", "1a", 0.0897, 0.9627, 0.4333], ["As", "1a", 0.1371, 0.0294, 0.1391], ["As", "1a", 0.1745, 0.1032, 0.8408], ["As", "1a", 0.2103, 0.1797, 0.5378], ["As", "1a", 0.2466, 0.2488, 0.259], ["As", "1a", 0.2868, 0.3262, 0.9562], ["As", "1a", 0.3226, 0.3991, 0.6586], ["As", "1a", 0.368, 0.4664, 0.363], ["As", "1a", 0.3983, 0.5482, 0.066], ["As", "1a", 0.4342, 0.6257, 0.7666], ["As", "1a", 0.4671, 0.6983, 0.4716], ["As", "1a", 0.5096, 0.7718, 0.1768], ["As", "1a", 0.5456, 0.8452, 0.8783], ["As", "1a", 0.5833, 0.927, 0.577], ["As", "1a", 0.6216, 0.9983, 0.2883], ["As", "1a", 0.6572, 0.0671, 0.9875], ["As", "1a", 0.6947, 0.1435, 0.6832], ["As", "1a", 0.7669, 0.2855, 0.1136], ["As", "1a", 0.8032, 0.3612, 0.8104], ["As", "1a", 0.836, 0.4308, 0.5079], ["As", "1a", 0.8742, 0.5021, 0.2193], ["As", "1a", 0.9155, 0.5848, 0.917], ["As", "1a", 0.9494, 0.6567, 0.6188], ["As", "1a", 0.9932, 0.7295, 0.3248], ["N", "1a", 0.7264, 0.2146, 0.3984]], "relaxed_in": "r²SCAN", "starting_structure": "a calculated one from the Open Quantum Materials Database", "slab": {"atoms": 216, "thickness_A": 26.5, "surface_cell": {"a": 13.18, "b": 13.76, "gamma": 95.0}}}, "values": {"mean_surface_energy_J_per_m2": null, "ionisation_energy_eV": null, "electron_affinity_eV": null}, "ground_state": {"method": "r²SCAN", "program": "dft", "energy_above_hull_meV_per_atom": 28, "magnetic_order": "none"}, "notes_on_the_results": {"notes": ["As cut, the slab has an electric field inside, from a polar cut or from charge that passes between its sides, and it wasn't relaxed. Another termination of this face needn't have one. Such a field tilts a slab's levels, and makes its energy depend on its thickness. So its figures are unreliable, and none is given as a value.", "The remaining notes are on the crystal's structure and ground state.", "At its size, the gap in r²SCAN is typically 20 to 40% too narrow, by our tests, and can be under half the real one."], "on_the_method": {"known_error": "None applies, since it gives no value."}}, "run_times": {"this_property": ["The learned potential PET-OMat, first guess at the structure, which DFT may not use (54 atoms): 14 s on 4 vCPUs (AMD EPYC).", "The learned potential PET-OMat, screening and relaxations of candidate slabs, 5 runs (at most 128 atoms): from 1.7 min (1 face) to 13 min (12 faces) on 16 vCPUs, summing to 24 min.", "r²SCAN single point, 26 runs: from 44 s (54 atoms, 30 k-points) to 9.1 min (162 atoms, 20 k-points, cell with vacuum) on 16 vCPUs, summing to 1.7 h.", "r²SCAN single point, 2 runs (54 atoms, 36 k-points): 8.3 to 8.8 min each on 4 vCPUs (Intel Xeon).", "r²SCAN single point, 5 runs: from 5.7 min (216 atoms, 9 k-points, cell with vacuum) to 20 min (216 atoms, 20 k-points, cell with vacuum) on 32 vCPUs, summing to 68 min.", "r²SCAN relaxation in a fixed cell (108 atoms, 4 k-points, cell with vacuum, 4 steps): 7 s on one H100 GPU.", "r²SCAN relaxation in a fixed cell, 3 runs (4 k-points, cell with vacuum, 5 steps): from 1.7 min (108 atoms) to 2.9 min (162 atoms) on 16 vCPUs (AMD EPYC), summing to 7.1 min.", "r²SCAN single point with band energies, 4 runs: from 20 s (54 atoms, 12 k-points, bands at 1 k-point) to 8.4 min (162 atoms, 6 k-points, bands at 14 k-points, cell with vacuum) on 16 vCPUs (AMD EPYC), summing to 18 min.", "HSE06 single point (54 atoms, 4 k-points): 1.7 min on 32 vCPUs (AMD EPYC).", "Together these used 78 vCPU-hours and 7 s of an H100.", "These runs were for 10 cuts of its faces together."]}}